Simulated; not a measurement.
{"formula": "CrZrTiO6", "space_group": "P4_2nm", "property": "band gap", "method": {"name": "HSE06, without phonons or spin–orbit coupling", "program": "dft", "known_error": "In our tests on 44 magnetic insulators of 3d metals, HSE06 missed the measured gap, mostly an edge of absorption, by 0.7 eV on average, and was usually too wide."}, "notes": ["The least direct gap is taken within one spin.", "HSE06's band edges were sought on its k-mesh, at points where the ground state's bands lie at or near their edges, and where its own levels pointed to a narrower gap. So a place that symmetry doesn't fix is usually taken from those bands, and is only rough.", "HSE06 can hold up moments and open a false gap in a compound that is really a metal, as many with one d electron or a mixed valence are.", "Coordinates of k are in the reciprocal axes of the conventional cell.", "The remaining notes are on the crystal's structure and ground state.", "r²SCAN+U can choose the wrong magnetic order, or give one to a crystal that really has none."], "values": {"band_gap_eV": 1.7, "gap_type": "indirect", "valence_top_at": "Γ", "conduction_bottom_at": "near k = (0.17, 0.12, 0)", "least_direct_gap_eV": 1.74, "least_direct_gap_at": "Γ", "sizes_of_the_largest_moments_within_atomic_spheres_μB": {"Cr": 1.74}}, "structure": {"cell": {"a": 4.625, "c": 9.162}, "sites": [["Cr", "2a", 0, 0, 0], ["Zr", "2a", 0, 0, 0.3304], ["Ti", "2a", 0, 0, 0.669], ["O", "4c", 0.1846, 0.1846, 0.8356], ["O", "4c", 0.202, 0.202, 0.1551], ["O", "4c", 0.2088, 0.2088, 0.5076]], "relaxed_in": "r²SCAN+U (U = 1 eV on Cr and 1.4 eV on Ti)", "starting_structure": "a calculated one from the Alexandria database"}, "ground_state": {"method": "r²SCAN+U", "program": "dft", "energy_above_hull_meV_per_atom": 103, "band_gap_eV": 0.48, "magnetic_order": "ferromagnetic"}, "notes_on_the_results": {"notes": ["At their nearest, the two edges' k-points lie 0.28 Å⁻¹ apart.", "Both edges belong to the majority spin."]}, "run_times": {"this_property": ["HSE06 single point with band energies (18 atoms, 75 k-points, bands at 6 k-points, spin-polarised): 50 s on 16 vCPUs (AMD EPYC)."]}}